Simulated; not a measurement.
{"formula": "RbBiCr4O14", "space_group": "P2_1/c", "property": "point defect", "of": {"defect": "O vacancy", "site": ["O", "4e", 0.126, 0.2217, 0.8736]}, "method": {"name": "HSE06 supercell at one k-point, with the atoms held where r²SCAN left them after a search in PBEsol, and corrected for its size, with a higher spin's energy counted from its closed shell's by a second code", "program": "VASP 6.6.1, with our DFT code for the band gap and the permittivities, our DFT code for the energy of a higher spin against its closed shell, and pydefect 0.10.1 for the correction", "known_error": "Seven anion vacancies' levels were 0.5 eV from measured ones on average. None of those checks against measurement had a state whose energy was counted from its closed shell's by a second code, as one is here."}, "notes": ["In such a compound of Bi and Cr, HSE06's gap may be too wide as well as too narrow, and the levels' depths err with it."], "caution": "Some of these results are doubtful; see the notes after them.", "values": {"host_band_gap_eV": 3.42, "stable_charges": [2, 1, 0], "further_charges_may_be_stable": true, "transition_levels": [{"charges": "+2/+1", "above_valence_band_eV": 1.54, "below_conduction_band_eV": 1.88}, {"charges": "+1/0", "above_valence_band_eV": 2.07, "below_conduction_band_eV": 1.35}]}, "structure": {"cell": {"a": 8.88, "b": 17.04, "c": 8.3, "beta": 91.71}, "sites": [["Rb", "4e", -0.0029, 0.1234, 0.2639], ["Bi", "4e", 0.4913, 0.1245, 0.2911], ["Cr", "4e", 0.2341, 0.0518, 0.6315], ["Cr", "4e", 0.2695, 0.7033, 0.8377], ["Cr", "4e", 0.2846, 0.1845, 0.9159], ["Cr", "4e", 0.2984, 0.5589, 0.5871], ["O", "4e", 0.0566, 0.0476, 0.6387], ["O", "4e", 0.1267, 0.7066, 0.9466], ["O", "4e", 0.126, 0.2217, 0.8736], ["O", "4e", 0.1637, 0.5176, 0.4907], ["O", "4e", 0.2243, 0.6444, 0.6706], ["O", "4e", 0.2794, 0.1, 0.4705], ["O", "4e", 0.3035, 0.5369, 0.1335], ["O", "4e", 0.2933, 0.1607, 0.1086], ["O", "4e", 0.308, 0.7071, 0.2755], ["O", "4e", 0.3096, 0.1007, 0.7994], ["O", "4e", 0.3663, 0.5016, 0.7269], ["O", "4e", 0.4099, 0.6643, 0.9348], ["O", "4e", 0.4172, 0.2449, 0.8711], ["O", "4e", 0.4299, 0.5839, 0.4642]], "relaxed_in": "r²SCAN", "starting_structure": "a measured one from the Crystallography Open Database"}, "ground_state": {"method": "r²SCAN", "program": "our DFT code", "energy_above_hull_meV_per_atom": 1, "magnetic_order": "none"}, "notes_on_the_results": {"notes": ["Charges from +2 to 0 were calculated, in a supercell of 160 atoms whose images lie 12.0 Å apart. There, at one mean-value k-point, away from Γ, VASP relaxed six defect structures with PBEsol, and then, with r²SCAN, the best at each charge that the defect held. A relaxation stops, often at its first step in the second functional, once it is predicted to gain under 4 meV more in the first or 8 meV in the second, and that gain is counted. One that runs out of steps may have up to 50 meV left. The size correction (after Kumagai and Oba) uses a static permittivity of 8 to 22 by axis. Of three sites it is on the one that is lowest at a charge of +2, by 0.03 and 0.52 eV in PBEsol. Its other charges were started only there, and on another site its levels may differ. Of the 14 sites that O has, only three were calculated.", "VASP then ran HSE06 on three of the defect's structures and on the perfect cell, with the atoms held. Those are the states that were stable in r²SCAN or might become so, and the hybrid hasn't tested any other charge. The valence-band top is the perfect cell's highest level, moved by r²SCAN's step from its k-point to the true top, and the gap of 3.4 eV is HSE06's by our DFT code. These values leave out spin–orbit coupling, which narrows the ground state's gap by 0.06 eV.", "As the Fermi level rises through the gap, the defect's charge goes from +2 to +1, then 0. (+2/+1) lies 1.54 eV above the valence-band top and 1.88 eV below the conduction-band bottom. (+1/0) lies 2.07 eV above the valence-band top and 1.35 eV below the conduction-band bottom. No negative state was found to be stable in the gap.", "Counting from the valence-band top, the study from r²SCAN's energies, in the same gap, has (+2/+1) at 1.72 eV; (+1/0) at 2.85 eV. Not all of that study's levels are settled.", "At a charge of +2, its nearest Cr (at first 1.57 Å away) moves about 0.85 Å outwards. At a charge of +1, with one unpaired electron and 67% of the atoms' spin on one Cr, its nearest Cr (at first 1.57 Å away) moves about 0.8 Å outwards. At a charge of 0, with two unpaired electrons and 83% of the atoms' spin on two Cr, its nearest Cr (at first 1.57 Å away) moves about 0.8 Å outwards.", "Where a closed shell's last filled and first empty orbitals lay close in energy and were at least partly localised, our DFT code relaxed it in r²SCAN both without spin and as a triplet. For the charge of 0, where they lay 0.25 eV apart, the triplet was then relaxed in VASP too, and there it lies 0.77 eV lower than the closed shell once the spread carriers have moved with the band edges (0.36 eV lower before), and so takes its place. Our DFT code then ran HSE06 on both spins, each held at its own structure in r²SCAN. The higher spin's energy is VASP's for the closed shell plus our DFT code's difference, and its atoms' spins are our DFT code's, by Hirshfeld's partition. In HSE06 the triplet at 0 is 1.05 eV lower than the closed shell, and takes its place. No state with opposed spins and no net moment was sought.", "At a charge of 0, HSE06 leaves a force of 1.6 eV/Å, net of any in the perfect cell, on an atom, so that state might gain up to some tenths of an eV by relaxing.", "No run was made at a negative charge, since the search stops where PBEsol shows no level of the defect's own for more electrons, so such a state isn't ruled out.", "Each charge's spin was chosen at a k-point that splits degenerate levels, and in PBEsol unless another came close there or a triplet was run as above, so a higher one may be the true one.", "The remaining notes are on the crystal's structure and ground state.", "Without spin–orbit coupling, a wide gap in r²SCAN of an oxide of Bi is typically within about 10% of the measured edge of absorption."]}, "run_times": {"this_property": ["Our DFT code, r²SCAN single point (80 atoms, 8 k-points): 13 s on 16 vCPUs (AMD EPYC).", "Our DFT code, HSE06 single point with band energies (80 atoms, 4 k-points, bands at 3 k-points): 6.7 min on 32 vCPUs (AMD EPYC).", "Our DFT code, r²SCAN single point with band energies (80 atoms, 16 k-points, bands at 4 k-points): 65 s on 16 vCPUs (Intel Xeon).", "Our DFT code, r²SCAN DFPT Γ-point phonons, permittivity and Born charges with their ground state (80 atoms, 18 k-points, further k-points of its own for the field's response): 21 min on 16 vCPUs (AMD EPYC).", "pydefect, finite-size charge corrections, 9 runs: 2 to 3 s each on 4 vCPUs (AMD EPYC), summing to 23 s.", "Our DFT code, r²SCAN relaxation of a supercell's atoms, to compare its spins (159 atoms, 1 k-point, 4 steps): 22 min on 4 vCPUs (Intel Xeon).", "Our DFT code, r²SCAN relaxation of a supercell's atoms, to compare its spins (159 atoms, 1 k-point, spin-polarised, 5 steps): 12 min on 16 vCPUs (Intel Xeon).", "Our DFT code, HSE06 single point of a supercell, to compare its spins, 2 runs (159 atoms, 1 k-point): 5.9 min and 12 min (spin-polarised) on 16 vCPUs (Intel Xeon).", "Its runs, timed or not, include those on the perfect crystal, and the semilocal search for the defect's structures."]}}